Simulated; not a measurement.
{"formula": "Ge2VO6", "space_group": "C2/c", "property": "magnetic ordering temperature, exchange couplings and magnons", "method": {"name": "r²SCAN+U (U = 1 eV on V) fit to collinear orders' energies, with a classical Monte Carlo", "program": "The DFT code and UppASD 6.0.2", "known_error": "On oxides and fluorides with a U it was mostly too low, and came within a quarter of the measured ordering temperature for 7 of 9 in our first test but only 1 of 11 in a second, where it gave 0.1 to 2 times the measured one, and it was far too high for a ferromagnetic iodide."}, "notes": ["The couplings are from the energies of collinear orders, with the relaxed crystal held. 15 runs were made, in cells of up to 36 atoms. The k-meshes have 18 to 36 points.", "The Curie–Weiss temperature is much rougher than an ordering temperature, and can have the wrong sign where couplings compete.", "A coupling's neighbours are the number of such pairs that an atom of its first site has, on average.", "With the same couplings, quantum spins S would have mean-field and Curie–Weiss temperatures (S + 1)/S times as large as these classical ones.", "With a U the couplings and magnons may still be too strong. Classical spins order too low, which can hide that in the temperature.", "The remaining notes are on the crystal's structure and ground state.", "r²SCAN+U can choose the wrong magnetic order, or give one to a crystal that really has none.", "A U can give moments to a compound with one d electron that really has none, as it does the metal SrVO₃, and VO₂, whose ions really pair."], "caution": "Some of these results are doubtful; see the notes after them.", "values": {"curie_temperature_K": 12, "mean_field_temperature_K": 31, "curie_weiss_temperature_K": 31, "model_keeps_the_order": true, "magnon_bandwidth_meV": 32, "spin_wave_stiffness_meV_Å2": 24, "exchange_stiffness_pJ_per_m": 0.08, "mean_spins_with_what_they_induce_μB": {"V": 1.0}, "chief_couplings": [{"pair": "V–V", "distance_Å": 3.28, "neighbours": 2, "J_meV": 3.61}, {"pair": "V–V", "distance_Å": 5.44, "neighbours": 2, "J_meV": 0.4}]}, "structure": {"cell": {"a": 9.955, "b": 8.81, "c": 5.516, "beta": 110.53}, "sites": [["Ge", "8f", 0.2036, 0.088, 0.2658], ["V", "4e", 0, 0.3989, 0.25], ["O", "8f", 0.1067, 0.4307, 0.6153], ["O", "8f", 0.1327, 0.0221, 0.9511], ["O", "8f", 0.1455, 0.2762, 0.2422]], "relaxed_in": "r²SCAN+U (U = 1 eV on V)", "starting_structure": "a calculated one from the Alexandria database"}, "ground_state": {"method": "r²SCAN+U", "program": "dft", "energy_above_hull_meV_per_atom": 97, "magnetic_order": "ferromagnetic"}, "notes_on_the_results": {"notes": ["They are fitted to E = −Σ J e·e over pairs of unit vectors, so a positive J favours parallel spins. There are 6 couplings, out to 7.4 Å, which take in those of longer bonds. Of the couplings, 4 are too small to tell from none, and taken as none. The fit misses the energies by 0.41 meV per spin, where those energies span 8.3 meV per spin. So large a misfit could hide weak couplings that matter, so the results are rough.", "All of one atom's couplings add up to: V +8.03 meV.", "In the model this order is stable against every small turn, so no spiral, canting or other order lies lower.", "The magnons are from linear spin-wave theory without anisotropy. Their stiffness is the geometric mean of three principal values that run from 14 to 56 meV Å².", "The remaining notes are on the crystal's structure and ground state.", "The crystal lies 97 meV per atom above another structure of this formula, one from our own calculations in space group P4_2/mnm."]}, "run_times": {"this_property": ["r²SCAN+U single point, 2 runs (18 atoms, 36 k-points, spin-polarised): 18 to 30 s each on 4 vCPUs (AMD EPYC).", "r²SCAN+U single point, 13 runs (36 atoms, spin-polarised): from 10 s (24 k-points) to 20 s (30 k-points) on 16 vCPUs, summing to 3.0 min.", "UppASD, classical Heisenberg Monte Carlo temperature scan with the model's ground state and spin waves (2 spins and 4 couplings per cell, supercells of some thousands of spins): 20 s on 16 vCPUs (AMD EPYC).", "Together these used 56 vCPU-minutes."]}}